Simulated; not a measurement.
{"material": "amorphous Mg₆₁Ta₃₂Ni₇", "family": "amorphous metals", "design": {"base": "Mg", "second": "Ni", "second_percent": 7, "third": "Ta", "third_percent": 32, "fourth": null, "fourth_percent": 0}, "nominal_atomic_percent": {"Mg": 61.0, "Ni": 7.0, "Ta": 32.0}, "method": "One cell of this glass, which learned potentials quenched from the melt and DFT then relaxed. One cell's values scatter about the glass's. So fast a quench leaves more disorder than a real glass has, and the composition may really crystallise or unmix. VASP then calculated the cells in r²SCAN at one k-point, without spin. A cell counts as relaxed if no force is over 0.15 eV/Å. For the moduli, our DFT code relaxed the atoms of this cell further, to a tolerance of 0.01 eV/Å, in r²SCAN at one k-point, at VASP's volume and with spin treated as in VASP. No atom moved by more than 0.03 Å. Our DFT code then relaxed the atoms again under each of six strains, at ±1%. A cell gives no moduli if an atom then moves by over 0.15 Å. One k-point is coarse for a metal, so a finer mesh could move the moduli either way. The moduli are Voigt's averages, an upper bound. Neighbours are counted within the mean of their solid-angle shells, and their means are over the atoms. The mean bond length averages each kind of bond's median. The formation energy is from the elements' crystals and molecules, whose runs had their own cutoff and k-meshes, with no correction.", "check_against_measurements": {"summary": "Against measurements on amorphous metals, this method's mean error, and its root-mean-square error in a change, were: density 3% high and 9% (31 cases); Young's modulus 9% low and 17% (58 cases, and 2 with no value). Over amorphous materials of all sorts, they were 1% high and 2% for 50 bond lengths, and 1% high and 13% for 53 coordination numbers. No formation energy or thermal conductivity was compared. Magnetisations were compared almost only for alloys rich in Fe, Co and Ni. The spins start parallel, so a dilute alloy can keep a moment here and really be no ferromagnet, as Co₄₅Y₅₅ did, with 0.12 T. Moduli for which DFT relaxed the atoms under strain, as here, weren't compared with measurements. In those that were, a learned potential proposed how the atoms shift, which relaxes them less fully, and so gives stiffer values. So this record's method is probably further below measured moduli, on average, than that comparison shows.", "properties": {"density": {"bar": "missed, with an error in a change of 9%, against a bar of 5.5% and 80% for predicting no change", "least_change_taken_as_resolved": "10%"}, "Young's modulus": {"bar": "unchecked", "least_change_taken_as_resolved": "22%"}}}, "caution": "Some of these results are doubtful; see the notes after them.", "atoms_in_the_cell": {"Mg": 61, "Ni": 7, "Ta": 32}, "density_g_per_cm3": 6.341, "youngs_modulus_gpa": 58.847, "mean_coordination": 12.36, "mean_bond_length_angstrom": 3.034, "formation_energy_ev_per_atom": 0.166, "bulk_modulus_gpa": 58.719, "shear_modulus_gpa": 22.073, "failures": [], "structure_from_the_learned_potential": {"cubic_cell_side_angstrom": 12.671, "positions_angstrom": {"Mg": [[7.69, 8.288, 1.338], [9.267, 0.613, 11.506], [3.808, 12.462, 12.081], [3.022, 6.169, 6.534], [5.435, 9.739, 12.374], [7.51, 2.332, 9.825], [0.356, 4.33, 7.42], [0.37, 7.393, 6.905], [3.822, 0.445, 9.04], [4.937, 8.043, 5.36], [1.254, 11.693, 8.102], [7.662, 2.317, 6.611], [6.882, 2.258, 0.655], [7.572, 8.197, 10.757], [9.87, 0.544, 8.588], [6.727, 12.355, 8.138], [5.699, 4.72, 5.785], [2.413, 0.492, 5.439], [9.204, 10.336, 12.358], [9.424, 6.755, 3.173], [7.743, 6.742, 5.694], [10.438, 3.298, 9.724], [8.898, 12.204, 5.914], [5.196, 6.933, 0.046], [0.143, 8.731, 9.676], [11.67, 11.434, 10.615], [3.325, 10.681, 3.881], [9.457, 7.699, 8.128], [8.411, 10.956, 2.871], [0.006, 1.647, 8.793], [8.258, 5.044, 0.954], [8.452, 3.787, 3.949], [11.498, 6.07, 9.48], [5.139, 1.26, 6.07], [10.454, 2.763, 6.435], [6.331, 6.011, 3.038], [4.742, 2.42, 11.279], [1.849, 6.133, 9.269], [10.69, 5.696, 5.824], [2.979, 3.416, 5.902], [11.216, 10.057, 7.284], [6.823, 9.259, 7.353], [2.073, 10.798, 10.648], [5.661, 11.92, 1.752], [5.187, 3.634, 8.424], [4.864, 8.558, 2.55], [9.079, 9.179, 5.222], [8.877, 10.493, 9.332], [4.962, 10.107, 9.593], [2.705, 8.814, 8.048], [2.535, 3.045, 9.308], [6.192, 10.98, 4.746], [0.186, 2.652, 4.85], [4.043, 11.036, 6.791], [11.944, 0.171, 6.254], [6.67, 12.245, 11.342], [7.373, 1.012, 3.507], [8.093, 4.921, 8.05], [6.304, 4.764, 11.202], [4.892, 6.851, 9.343], [9.017, 5.679, 10.806]], "Ni": [[4.569, 0.673, 3.694], [8.991, 3.236, 11.879], [10.381, 8.578, 10.461], [4.468, 1.747, 1.334], [8.511, 0.136, 1.188], [7.088, 8.525, 3.892], [1.53, 0.789, 10.668]], "Ta": [[0.399, 12.645, 3.489], [11.913, 1.583, 11.784], [5.213, 3.087, 3.378], [2.41, 7.241, 1.365], [11.272, 4.318, 2.903], [3.023, 5.153, 11.703], [12.628, 2.084, 1.695], [1.252, 4.666, 1.375], [0.892, 12.186, 0.273], [0.52, 3.878, 11.096], [2.745, 0.128, 2.106], [0.407, 6.554, 11.915], [2.727, 8.105, 11.399], [0.788, 5.559, 4.293], [2.506, 2.717, 3.064], [2.777, 10.004, 0.861], [11.011, 12.139, 1.371], [3.457, 5.456, 3.586], [2.021, 7.997, 4.179], [4.336, 4.342, 1.165], [0.89, 10.285, 5.434], [11.129, 4.55, 0.121], [11.854, 8.253, 4.53], [2.239, 2.273, 12.666], [10.371, 7.506, 12.62], [11.096, 10.956, 4.234], [0.629, 9.965, 2.556], [12.268, 6.984, 2.005], [9.754, 2.309, 1.354], [0.065, 9.276, 12.631], [10.515, 1.101, 3.65], [10.591, 9.226, 2.098]]}}, "structure_relaxed_by_dft": {"cubic_cell_side_angstrom": 12.625, "positions_angstrom": {"Mg": [[7.617, 8.273, 1.345], [9.454, 0.654, 11.497], [3.861, 12.42, 11.979], [3.049, 6.098, 6.505], [5.366, 9.729, 12.373], [7.54, 2.319, 9.832], [0.374, 4.322, 7.402], [0.418, 7.363, 6.861], [3.742, 0.521, 8.872], [4.876, 8.074, 5.347], [1.243, 11.597, 8.049], [7.725, 2.235, 6.568], [6.882, 2.225, 0.593], [7.552, 8.205, 10.787], [9.805, 0.58, 8.531], [6.682, 12.352, 8.195], [5.693, 4.613, 5.661], [2.451, 0.46, 5.554], [9.356, 10.298, 12.326], [9.334, 6.656, 3.177], [7.616, 6.721, 5.711], [10.444, 3.287, 9.69], [8.805, 12.016, 5.951], [5.172, 6.944, 0.038], [0.126, 8.777, 9.608], [11.718, 11.562, 10.5], [3.276, 10.675, 3.877], [9.298, 7.704, 8.146], [8.371, 10.942, 2.899], [0.065, 1.643, 8.822], [8.15, 4.983, 0.98], [8.397, 3.767, 3.962], [11.408, 6.123, 9.313], [5.207, 1.228, 5.975], [10.485, 2.771, 6.402], [6.22, 6.059, 3.032], [4.697, 2.416, 11.167], [1.85, 6.179, 9.224], [10.576, 5.698, 5.872], [3.0, 3.34, 5.822], [11.166, 9.946, 7.245], [6.8, 9.33, 7.286], [2.06, 10.823, 10.605], [5.637, 11.903, 1.77], [5.281, 3.577, 8.314], [4.81, 8.607, 2.533], [9.067, 9.053, 5.2], [8.901, 10.491, 9.336], [4.958, 10.125, 9.6], [2.731, 8.773, 8.032], [2.591, 3.195, 9.235], [6.133, 10.959, 4.683], [0.227, 2.574, 4.867], [4.073, 10.957, 6.768], [11.866, 0.138, 6.306], [6.829, 12.167, 11.436], [7.355, 1.001, 3.491], [8.149, 4.837, 8.002], [6.283, 4.764, 11.118], [4.923, 6.873, 9.34], [9.011, 5.656, 10.763]], "Ni": [[4.471, 0.763, 3.641], [8.998, 3.219, 11.869], [10.349, 8.488, 10.482], [4.458, 1.703, 1.211], [8.513, 0.088, 1.128], [7.058, 8.522, 3.857], [1.66, 0.817, 10.626]], "Ta": [[0.468, 12.504, 3.631], [12.048, 1.856, 11.868], [5.24, 3.098, 3.211], [2.343, 7.203, 1.313], [11.224, 4.284, 2.942], [2.984, 5.261, 11.656], [12.537, 1.954, 1.88], [1.119, 4.603, 1.278], [0.838, 12.197, 0.276], [0.508, 4.041, 10.896], [2.706, 0.091, 2.022], [0.303, 6.603, 11.783], [2.701, 8.158, 11.375], [0.744, 5.487, 4.287], [2.508, 2.706, 2.954], [2.7, 9.988, 0.871], [10.998, 12.0, 1.567], [3.35, 5.377, 3.543], [2.025, 7.938, 4.101], [4.243, 4.327, 1.098], [0.91, 10.155, 5.435], [11.075, 4.549, 0.122], [11.812, 8.1, 4.491], [2.203, 2.263, 12.623], [10.251, 7.439, 0.036], [11.062, 10.871, 4.263], [0.582, 9.905, 2.577], [12.196, 6.925, 1.965], [9.74, 2.269, 1.457], [12.601, 9.257, 12.603], [10.424, 1.026, 3.766], [10.449, 9.114, 2.212]]}}, "notes_on_the_results": {"known_limit": "A later test found that the cells of amorphous Mg₆₁Ta₃₂Ni₇ have partly unmixed. On average, Mg is 90% of the atoms in a cell's richer half and 37% in the other, where a random mix would give about 69% and 53%. The means over the cells may therefore depend on their size, and needn't be a uniform film's."}, "run_times": ["tight r²SCAN relaxation in our DFT code, 6 runs (100 atoms): 59 to 114 s each on 16 vCPUs (AMD EPYC, Intel Xeon).", "r²SCAN relaxations in our DFT code at a strain of each sign, 32 runs (100 atoms): 100 to 303 s each on 16 vCPUs (AMD EPYC, Intel Xeon)."]}